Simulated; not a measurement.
{"material": "amorphous Al₂O₃ on InSb", "family": "amorphous insulators on silicon, germanium and other cubic channels", "design": {"channel": "InSb", "host": "Al", "guest": null, "share": 0.2, "nitrogen": 0}, "what": "one periodic stack of amorphous Al₂O₃ and InSb(001), with two interfaces", "formula": "Al86In48O141Sb40", "method": "A stack is periodic, with two abrupt interfaces on InSb(001), and has no native oxide, interlayer, hydrogen or fixed charge. Both of the channel's faces end in In. The insulator has just enough extra anions to take the electrons of the faces' cut bonds. The insulator was melted and quenched between the faces by the learned potential PET-MAD, with every mass set to 25 u, under restraints that keep the channel whole, its back bonds free of anions, the anions apart and the film unpolarised. Then r²SCAN relaxed it for up to about eight steps at one k-point, with the channel's inner planes held, and lined up the two sides by the potentials at their atoms. The insulator's edges are medians over 6 cells of the glass alone, which PET-MAD quenched and r²SCAN relaxed. They are from PBE0 with 1/ε∞ of exact exchange, in one snapshot of PET-MAD's zero-point and 300 K vibrations. The channel's edges are HSE06's at r²SCAN's lattice, with the valence edge raised as spin–orbit coupling raises r²SCAN's. The code is our DFT code, but for the channel's lattice and spin–orbit shift and the glass's ε∞, which are VASP's.", "check_against_measurements": {"summary": "This method failed its check, against internal photoemission from one group on 12 channels and photoemission from seven groups on silicon. Between channels, a change in the insulator's conduction edge over the channel's valence edge was 0.68 eV off (root mean square), where 0.5 was allowed and predicting no change gives 0.70. A change of insulator was 0.69 eV off for electrons, against 0.64, and 0.87 for holes, against 0.92. Without silica, both were about twice as far off as predicting no change. Against internal photoemission, the conduction edges of insulators other than silica lay 0.5 eV too low on silicon, on average, and 0.5 eV too high on germanium. Barriers for holes were 0.7 eV too high on average, and Al₂O₃'s and HfO₂'s on silicon 0.9 to 2.3 eV too high. Nine of the alloy channels weren't compared, SiGe among them. The channel's gap, which the barrier for electrons subtracts, is unchecked, as are the density, the permittivity and the bonds.", "properties": {}}, "caveats": ["The potential feels no long-range field, and it sets where the ions near the interface end up, and so the interface's dipole. Melting eight pairs again in r²SCAN moved their mean barriers by up to 0.7 eV, and the standard errors leave that out.", "A stack has a gap if r²SCAN gives it over 0.3 eV at its one k-point. The others are averaged in, and the mean is unsound if they are the majority.", "By our own rule, a cell is partly crystallised if its cations' strongest Bragg peak is over half a perfect crystal's. Glassy ones have 0.15 to 0.4 of it, and some lie between.", "The hybrid's gaps of these glasses can miss those of real films by about 2 eV either way. Silica's is 9.9 eV against a measured 8.9 (Afanas'ev and Stesmans, 2000)."], "caution": "Some of these results are doubtful; see the notes after them.", "against_photoemission": "In this design's mean, the insulator's conduction edge over the channel's valence edge is 0.39 eV above one group's measured value, and the barrier for holes is 0.81 eV above what follows from that group's gap of the insulator.", "this_stack": {"electron_barrier_ev": 3.371, "hole_barrier_ev": 3.862, "r2scan_gap_at_one_k_point_ev": 0.969}, "mean_of_all_stacks": {"electron_barrier_ev": 3.418, "hole_barrier_ev": 3.815, "percent_with_a_gap": 100.0}, "partly_crystallised": false, "strongest_bragg_peak_of_the_cations": 0.123, "mean_atom_of_the_channel_faces": {"bonds_to_insulator_anions": 2.375, "bonds_to_insulator_cations": 0.625, "bonds_along_the_face": 0.0, "share_with_under_four_bonds": 0.062}, "largest_force_left_ev_angstrom": 0.072, "quench_ps": 14.1, "structure_from_learned_potential": {"lattice_angstrom": [[13.113, 0.0, 0.0], [0.0, 13.113, 0.0], [0.0, 0.0, 34.335]], "sites_fractional": [["In", 0.9975, 0.0192, 0.4763], ["In", 0.2286, 0.2343, 0.485], ["In", 0.0145, 0.5064, 0.4575], ["In", 0.2679, 0.7636, 0.4708], ["In", 0.4999, 0.9762, 0.4745], ["In", 0.7093, 0.2277, 0.4658], ["In", 0.4624, 0.4483, 0.4867], ["In", 0.8223, 0.7778, 0.483], ["Sb", 0.1406, 0.3631, 0.426], ["Sb", 0.3699, 0.1207, 0.4334], ["Sb", 0.1226, 0.8826, 0.4303], ["Sb", 0.3829, 0.6105, 0.4339], ["Sb", 0.605, 0.3811, 0.4277], ["Sb", 0.8703, 0.1293, 0.4272], ["Sb", 0.6472, 0.8618, 0.4345], ["Sb", 0.8795, 0.6403, 0.4222], ["In", 0.0016, 0.2519, 0.3807], ["In", 0.2526, 0.0038, 0.3823], ["In", 0.0099, 0.7608, 0.3789], ["In", 0.2563, 0.5043, 0.3813], ["In", 0.4891, 0.2427, 0.3824], ["In", 0.7471, 0.9951, 0.3821], ["In", 0.5045, 0.7458, 0.3856], ["In", 0.7463, 0.5013, 0.3821], ["Sb", 0.125, 0.125, 0.3342], ["Sb", 0.375, 0.375, 0.3342], ["Sb", 0.125, 0.625, 0.3342], ["Sb", 0.375, 0.875, 0.3342], ["Sb", 0.625, 0.125, 0.3342], ["Sb", 0.875, 0.375, 0.3342], ["Sb", 0.625, 0.625, 0.3342], ["Sb", 0.875, 0.875, 0.3342], ["In", 0.0, 0.0, 0.2864], ["In", 0.25, 0.25, 0.2864], ["In", 0.0, 0.5, 0.2864], ["In", 0.25, 0.75, 0.2864], ["In", 0.5, 0.0, 0.2864], ["In", 0.75, 0.25, 0.2864], ["In", 0.5, 0.5, 0.2864], ["In", 0.75, 0.75, 0.2864], ["Sb", 0.125, 0.375, 0.2387], ["Sb", 0.375, 0.125, 0.2387], ["Sb", 0.125, 0.875, 0.2387], ["Sb", 0.375, 0.625, 0.2387], ["Sb", 0.625, 0.375, 0.2387], ["Sb", 0.875, 0.125, 0.2387], ["Sb", 0.625, 0.875, 0.2387], ["Sb", 0.875, 0.625, 0.2387], ["In", 0.0, 0.25, 0.191], ["In", 0.25, 0.0, 0.191], ["In", 0.0, 0.75, 0.191], ["In", 0.25, 0.5, 0.191], ["In", 0.5, 0.25, 0.191], ["In", 0.75, 0.0, 0.191], ["In", 0.5, 0.75, 0.191], ["In", 0.75, 0.5, 0.191], ["Sb", 0.125, 0.125, 0.1432], ["Sb", 0.375, 0.375, 0.1432], ["Sb", 0.125, 0.625, 0.1432], ["Sb", 0.375, 0.875, 0.1432], ["Sb", 0.625, 0.125, 0.1432], ["Sb", 0.875, 0.375, 0.1432], ["Sb", 0.625, 0.625, 0.1432], ["Sb", 0.875, 0.875, 0.1432], ["In", 0.0082, 0.9931, 0.0969], ["In", 0.2429, 0.2586, 0.0961], ["In", 0.0106, 0.4887, 0.0975], ["In", 0.2533, 0.7533, 0.0942], ["In", 0.5078, 0.9913, 0.0957], ["In", 0.7485, 0.2516, 0.095], ["In", 0.5101, 0.494, 0.0941], ["In", 0.7499, 0.7504, 0.0952], ["Sb", 0.1262, 0.377, 0.0438], ["Sb", 0.3741, 0.1276, 0.0551], ["Sb", 0.1407, 0.8909, 0.0454], ["Sb", 0.3804, 0.6216, 0.0489], ["Sb", 0.6459, 0.3836, 0.0424], ["Sb", 0.8816, 0.1207, 0.0546], ["Sb", 0.6387, 0.8798, 0.0445], ["Sb", 0.8907, 0.6202, 0.0534], ["In", 0.0022, 0.2302, 0.0016], ["In", 0.2306, 0.0617, 0.9996], ["In", 0.0451, 0.7201, 0.0123], ["In", 0.2446, 0.5208, 0.9976], ["In", 0.4747, 0.2785, 0.0136], ["In", 0.7768, 0.0013, 0.9992], ["In", 0.5067, 0.749, 0.0045], ["In", 0.8274, 0.4727, 0.9995], ["Al", 0.3395, 0.8797, 0.8501], ["O", 0.4958, 0.0048, 0.7473], ["O", 0.188, 0.8215, 0.6165], ["O", 0.1598, 0.8259, 0.8005], ["O", 0.247, 0.1142, 0.7101], ["O", 0.3194, 0.4961, 0.8582], ["O", 0.3881, 0.8496, 0.49], ["O", 0.1309, 0.1572, 0.9698], ["Al", 0.6982, 0.2299, 0.7079], ["O", 0.8839, 0.4617, 0.4898], ["O", 0.9496, 0.8617, 0.8216], ["Al", 0.5207, 0.5449, 0.5565], ["O", 0.0767, 0.8041, 0.887], ["O", 0.864, 0.7391, 0.6406], ["O", 0.2646, 0.2071, 0.6328], ["Al", 0.4805, 0.992, 0.7986], ["Al", 0.0974, 0.7829, 0.7133], ["O", 0.7241, 0.8781, 0.8316], ["Al", 0.5432, 0.2646, 0.9166], ["Al", 0.8704, 0.1732, 0.8543], ["O", 0.9297, 0.5491, 0.6829], ["O", 0.338, 0.7463, 0.837], ["Al", 0.3151, 0.6278, 0.5655], ["O", 0.9207, 0.1745, 0.9526], ["O", 0.6608, 0.1659, 0.6318], ["Al", 0.516, 0.7386, 0.6049], ["O", 0.0159, 0.2365, 0.7615], ["O", 0.7576, 0.2453, 0.8379], ["Al", 0.5307, 0.8032, 0.6857], ["O", 0.2229, 0.9469, 0.863], ["O", 0.4875, 0.644, 0.8005], ["O", 0.0467, 0.7241, 0.6693], ["O", 0.3562, 0.3713, 0.9945], ["O", 0.7311, 0.6554, 0.8977], ["Al", 0.3392, 0.7196, 0.7109], ["O", 0.0715, 0.0413, 0.91], ["Al", 0.2804, 0.2403, 0.8339], ["O", 0.164, 0.6588, 0.9775], ["Al", 0.0569, 0.8975, 0.7915], ["Al", 0.6775, 0.4915, 0.7077], ["O", 0.9321, 0.2662, 0.5357], ["Al", 0.124, 0.7335, 0.9324], ["Al", 0.6517, 0.5755, 0.8687], ["O", 0.5513, 0.8955, 0.5305], ["Al", 0.7909, 0.4561, 0.6018], ["O", 0.8396, 0.7272, 0.7246], ["Al", 0.7856, 0.1798, 0.9328], ["O", 0.6535, 0.0374, 0.5656], ["O", 0.4738, 0.3002, 0.6374], ["O", 0.5773, 0.4848, 0.6703], ["O", 0.8799, 0.9382, 0.6779], ["O", 0.4467, 0.3709, 0.9152], ["O", 0.7693, 0.3964, 0.7061], ["O", 0.4368, 0.1152, 0.6717], ["O", 0.6472, 0.7678, 0.5797], ["Al", 0.7134, 0.6879, 0.9468], ["O", 0.7154, 0.1027, 0.9636], ["Al", 0.1544, 0.1764, 0.9161], ["Al", 0.624, 0.9023, 0.5759], ["Al", 0.7837, 0.2589, 0.6305], ["Al", 0.7469, 0.8038, 0.744], ["Al", 0.2217, 0.0476, 0.8252], ["O", 0.4522, 0.0837, 0.6011], ["O", 0.0226, 0.5976, 0.5114], ["Al", 0.34, 0.3191, 0.6315], ["Al", 0.9066, 0.2107, 0.7234], ["O", 0.4056, 0.8723, 0.8945], ["Al", 0.2716, 0.5408, 0.6557], ["Al", 0.4461, 0.7573, 0.7773], ["O", 0.8778, 0.0704, 0.8167], ["Al", 0.7225, 0.3341, 0.8788], ["O", 0.7425, 0.9392, 0.6139], ["Al", 0.2134, 0.4751, 0.8246], ["Al", 0.2357, 0.7229, 0.8038], ["O", 0.61, 0.608, 0.5286], ["O", 0.0531, 0.4614, 0.7539], ["O", 0.7262, 0.5926, 0.6786], ["O", 0.6589, 0.8588, 0.7114], ["Al", 0.1228, 0.0727, 0.5477], ["Al", 0.2806, 0.5667, 0.9018], ["O", 0.2244, 0.8062, 0.6995], ["O", 0.2919, 0.3521, 0.5871], ["Al", 0.7033, 0.2366, 0.7928], ["O", 0.679, 0.268, 0.9226], ["Al", 0.6034, 0.9766, 0.7149], ["O", 0.9741, 0.3226, 0.7014], ["O", 0.9086, 0.9614, 0.9644], ["O", 0.8447, 0.0945, 0.8951], ["Al", 0.4464, 0.6475, 0.8515], ["O", 0.5423, 0.0985, 0.8176], ["O", 0.4155, 0.7313, 0.5669], ["O", 0.1232, 0.1051, 0.4978], ["O", 0.4151, 0.8116, 0.9615], ["O", 0.2611, 0.1591, 0.7936], ["Al", 0.0577, 0.5931, 0.6874], ["Al", 0.0763, 0.3397, 0.7371], ["O", 0.4157, 0.214, 0.7455], ["O", 0.3292, 0.9204, 0.5609], ["O", 0.152, 0.6187, 0.9008], ["O", 0.7886, 0.5684, 0.9544], ["Al", 0.4532, 0.4111, 0.8657], ["O", 0.4724, 0.1658, 0.8888], ["Al", 0.8345, 0.5607, 0.9029], ["O", 0.3511, 0.9831, 0.8157], ["O", 0.6805, 0.6367, 0.8262], ["O", 0.205, 0.5344, 0.5486], ["O", 0.3152, 0.5844, 0.7028], ["O", 0.0279, 0.88, 0.7396], ["Al", 0.6333, 0.7832, 0.8269], ["O", 0.2679, 0.4731, 0.9382], ["O", 0.2521, 0.1181, 0.5603], ["O", 0.5803, 0.2827, 0.7913], ["O", 0.0988, 0.6556, 0.7329], ["O", 0.5803, 0.3034, 0.7084], ["O", 0.331, 0.0305, 0.9474], ["O", 0.176, 0.3075, 0.5359], ["O", 0.002, 0.7613, 0.956], ["Al", 0.8972, 0.5643, 0.5258], ["Al", 0.5725, 0.1105, 0.5352], ["O", 0.7234, 0.5715, 0.6021], ["O", 0.8159, 0.6707, 0.5318], ["O", 0.5813, 0.7208, 0.6514], ["O", 0.1472, 0.511, 0.6698], ["Al", 0.8895, 0.8352, 0.9461], ["O", 0.3932, 0.5372, 0.5397], ["Al", 0.3659, 0.0509, 0.5617], ["O", 0.1171, 0.9332, 0.552], ["O", 0.4727, 0.7521, 0.7273], ["Al", 0.2736, 0.8462, 0.6535], ["O", 0.0706, 0.2886, 0.9044], ["O", 0.8797, 0.857, 0.8971], ["Al", 0.6248, 0.5931, 0.6415], ["O", 0.9369, 0.0817, 0.7394], ["Al", 0.9509, 0.3463, 0.9243], ["O", 0.8404, 0.1586, 0.6002], ["O", 0.9516, 0.8698, 0.6008], ["O", 0.2523, 0.4899, 0.7725], ["Al", 0.3349, 0.8969, 0.9374], ["Al", 0.389, 0.1444, 0.9289], ["Al", 0.2667, 0.4149, 0.5411], ["O", 0.1934, 0.3365, 0.8282], ["O", 0.5083, 0.8848, 0.6054], ["Al", 0.0382, 0.5569, 0.8815], ["Al", 0.5045, 0.3165, 0.7518], ["O", 0.8184, 0.9147, 0.7609], ["O", 0.6307, 0.5154, 0.7532], ["O", 0.8522, 0.2914, 0.896], ["O", 0.8641, 0.4681, 0.5601], ["O", 0.5225, 0.528, 0.8629], ["Al", 0.275, 0.2031, 0.7446], ["Al", 0.3032, 0.4508, 0.7265], ["O", 0.2843, 0.2354, 0.9285], ["O", 0.5782, 0.7046, 0.9509], ["Al", 0.1324, 0.9221, 0.8983], ["Al", 0.2036, 0.2375, 0.5808], ["Al", 0.8886, 0.4166, 0.684], ["Al", 0.6369, 0.3297, 0.5542], ["O", 0.7764, 0.2255, 0.7518], ["Al", 0.0732, 0.3214, 0.8524], ["O", 0.5059, 0.8572, 0.8064], ["O", 0.2987, 0.6041, 0.6145], ["O", 0.081, 0.1697, 0.5842], ["O", 0.2166, 0.1512, 0.8655], ["O", 0.6522, 0.7474, 0.7734], ["Al", 0.1118, 0.6292, 0.548], ["O", 0.9369, 0.6468, 0.8749], ["Al", 0.8568, 0.365, 0.5241], ["O", 0.0923, 0.0299, 0.802], ["Al", 0.6163, 0.6182, 0.7824], ["O", 0.5461, 0.734, 0.8698], ["Al", 0.9928, 0.1249, 0.7905], ["O", 0.2053, 0.8559, 0.9363], ["O", 0.7084, 0.348, 0.5975], ["Al", 0.8409, 0.6598, 0.6822], ["Al", 0.9134, 0.9536, 0.7253], ["O", 0.5241, 0.9385, 0.6763], ["O", 0.4017, 0.3005, 0.8357], ["Al", 0.4877, 0.3903, 0.6793], ["O", 0.5651, 0.2206, 0.565], ["O", 0.9269, 0.3651, 0.9749], ["O", 0.4814, 0.2078, 0.9589], ["Al", 0.4763, 0.7544, 0.9163], ["Al", 0.998, 0.7487, 0.6214], ["O", 0.7811, 0.7858, 0.9684], ["O", 0.3167, 0.7274, 0.7632], ["O", 0.6244, 0.1112, 0.7137], ["Al", 0.43, 0.8431, 0.5388], ["O", 0.7392, 0.4698, 0.8791], ["Al", 0.9428, 0.0533, 0.9285], ["O", 0.9279, 0.878, 0.5092], ["O", 0.0332, 0.6676, 0.5851], ["Al", 0.9794, 0.9169, 0.5544], ["Al", 0.2995, 0.1047, 0.6649], ["O", 0.4328, 0.412, 0.7301], ["O", 0.9493, 0.4792, 0.9092], ["Al", 0.8317, 0.9359, 0.8132], ["Al", 0.4517, 0.982, 0.6374], ["O", 0.1631, 0.6102, 0.8129], ["Al", 0.4832, 0.1203, 0.7192], ["O", 0.3892, 0.7796, 0.6636], ["O", 0.8101, 0.2098, 0.6797], ["O", 0.5782, 0.3212, 0.8658], ["Al", 0.5125, 0.2137, 0.8399], ["O", 0.2169, 0.3246, 0.7315], ["Al", 0.7333, 0.0717, 0.6047], ["Al", 0.9529, 0.7853, 0.8666], ["Al", 0.8452, 0.8753, 0.6365], ["O", 0.86, 0.3802, 0.6354], ["O", 0.2158, 0.7281, 0.5413], ["O", 0.9907, 0.221, 0.8359], ["O", 0.3419, 0.4183, 0.6664], ["O", 0.3329, 0.3678, 0.499], ["O", 0.4474, 0.0733, 0.5233], ["O", 0.9677, 0.05, 0.546], ["O", 0.547, 0.4184, 0.5419], ["Al", 0.5325, 0.1911, 0.6154], ["Al", 0.9504, 0.1717, 0.5683], ["O", 0.6216, 0.1145, 0.4888], ["Al", 0.2137, 0.8491, 0.5688], ["O", 0.3147, 0.9765, 0.6463], ["O", 0.0814, 0.4605, 0.8503], ["Al", 0.7003, 0.657, 0.5595], ["Al", 0.3362, 0.3569, 0.9446], ["O", 0.3863, 0.6516, 0.9023], ["O", 0.5277, 0.5961, 0.6035], ["Al", 0.1327, 0.5598, 0.7655], ["O", 0.732, 0.3145, 0.5186]]}, "structure_after_r2scan": {"lattice_angstrom": [[13.113, 0.0, 0.0], [0.0, 13.113, 0.0], [0.0, 0.0, 34.335]], "sites_fractional": [["In", 0.9809, 0.0063, 0.4777], ["In", 0.2109, 0.2212, 0.4847], ["In", 0.0019, 0.4965, 0.4593], ["In", 0.257, 0.7598, 0.4713], ["In", 0.4912, 0.9716, 0.4754], ["In", 0.6931, 0.2218, 0.468], ["In", 0.4393, 0.4439, 0.4879], ["In", 0.8107, 0.7661, 0.4836], ["Sb", 0.1313, 0.3576, 0.4266], ["Sb", 0.3627, 0.116, 0.4342], ["Sb", 0.1132, 0.8791, 0.4309], ["Sb", 0.3734, 0.6089, 0.4338], ["Sb", 0.5925, 0.3781, 0.4298], ["Sb", 0.8588, 0.1268, 0.4297], ["Sb", 0.6404, 0.8581, 0.4353], ["Sb", 0.8733, 0.6332, 0.4223], ["In", 0.9931, 0.2449, 0.3813], ["In", 0.2472, 0.9987, 0.3826], ["In", 0.0048, 0.755, 0.3792], ["In", 0.25, 0.4988, 0.3816], ["In", 0.4845, 0.2384, 0.3826], ["In", 0.7428, 0.9909, 0.3826], ["In", 0.5002, 0.7427, 0.3857], ["In", 0.738, 0.4935, 0.3833], ["Sb", 0.125, 0.125, 0.3342], ["Sb", 0.375, 0.375, 0.3342], ["Sb", 0.125, 0.625, 0.3342], ["Sb", 0.375, 0.875, 0.3342], ["Sb", 0.625, 0.125, 0.3342], ["Sb", 0.875, 0.375, 0.3342], ["Sb", 0.625, 0.625, 0.3342], ["Sb", 0.875, 0.875, 0.3342], ["In", 0.0, 0.0, 0.2864], ["In", 0.25, 0.25, 0.2864], ["In", 0.0, 0.5, 0.2864], ["In", 0.25, 0.75, 0.2864], ["In", 0.5, 0.0, 0.2864], ["In", 0.75, 0.25, 0.2864], ["In", 0.5, 0.5, 0.2864], ["In", 0.75, 0.75, 0.2864], ["Sb", 0.125, 0.375, 0.2387], ["Sb", 0.375, 0.125, 0.2387], ["Sb", 0.125, 0.875, 0.2387], ["Sb", 0.375, 0.625, 0.2387], ["Sb", 0.625, 0.375, 0.2387], ["Sb", 0.875, 0.125, 0.2387], ["Sb", 0.625, 0.875, 0.2387], ["Sb", 0.875, 0.625, 0.2387], ["In", 0.0, 0.25, 0.191], ["In", 0.25, 0.0, 0.191], ["In", 0.0, 0.75, 0.191], ["In", 0.25, 0.5, 0.191], ["In", 0.5, 0.25, 0.191], ["In", 0.75, 0.0, 0.191], ["In", 0.5, 0.75, 0.191], ["In", 0.75, 0.5, 0.191], ["Sb", 0.125, 0.125, 0.1432], ["Sb", 0.375, 0.375, 0.1432], ["Sb", 0.125, 0.625, 0.1432], ["Sb", 0.375, 0.875, 0.1432], ["Sb", 0.625, 0.125, 0.1432], ["Sb", 0.875, 0.375, 0.1432], ["Sb", 0.625, 0.625, 0.1432], ["Sb", 0.875, 0.875, 0.1432], ["In", 0.0097, 0.9917, 0.0973], ["In", 0.2451, 0.2566, 0.0952], ["In", 0.0086, 0.49, 0.0965], ["In", 0.2564, 0.7511, 0.0941], ["In", 0.5087, 0.9903, 0.0952], ["In", 0.7495, 0.2509, 0.0953], ["In", 0.5092, 0.495, 0.0935], ["In", 0.7519, 0.7482, 0.0945], ["Sb", 0.1264, 0.3769, 0.0425], ["Sb", 0.3731, 0.1229, 0.0528], ["Sb", 0.1431, 0.8911, 0.0448], ["Sb", 0.3832, 0.6241, 0.0464], ["Sb", 0.6442, 0.3803, 0.0416], ["Sb", 0.8862, 0.1229, 0.0551], ["Sb", 0.6413, 0.88, 0.0437], ["Sb", 0.8903, 0.6201, 0.0502], ["In", 0.0005, 0.2314, 0.9997], ["In", 0.2283, 0.0592, 0.9969], ["In", 0.0461, 0.7234, 0.0107], ["In", 0.2428, 0.5229, 0.9976], ["In", 0.4754, 0.2727, 0.0113], ["In", 0.7793, 0.0059, 0.0004], ["In", 0.5078, 0.7546, 0.0017], ["In", 0.8188, 0.4717, 0.9975], ["Al", 0.3531, 0.8905, 0.8442], ["O", 0.4801, 0.0231, 0.7443], ["O", 0.1757, 0.8184, 0.6184], ["O", 0.1521, 0.8254, 0.797], ["O", 0.2405, 0.1144, 0.7097], ["O", 0.3136, 0.4961, 0.8586], ["O", 0.3754, 0.8467, 0.4908], ["O", 0.1286, 0.1558, 0.9679], ["Al", 0.6869, 0.2397, 0.7106], ["O", 0.8714, 0.4509, 0.4913], ["O", 0.9455, 0.8578, 0.8206], ["Al", 0.5128, 0.5412, 0.5547], ["O", 0.0759, 0.8005, 0.8844], ["O", 0.8446, 0.7308, 0.6426], ["O", 0.2507, 0.201, 0.632], ["Al", 0.47, 0.0114, 0.795], ["Al", 0.0797, 0.7777, 0.714], ["O", 0.7284, 0.8666, 0.8355], ["Al", 0.5393, 0.264, 0.9142], ["Al", 0.8614, 0.1691, 0.8537], ["O", 0.9045, 0.5415, 0.6877], ["O", 0.3321, 0.7489, 0.8364], ["Al", 0.3051, 0.6211, 0.5643], ["O", 0.9224, 0.1749, 0.9499], ["O", 0.6427, 0.1596, 0.6324], ["Al", 0.5065, 0.7317, 0.6037], ["O", 0.006, 0.2366, 0.7618], ["O", 0.7432, 0.2309, 0.8372], ["Al", 0.514, 0.8021, 0.6864], ["O", 0.2233, 0.9428, 0.8579], ["O", 0.475, 0.6457, 0.8005], ["O", 0.025, 0.7118, 0.6726], ["O", 0.358, 0.3687, 0.994], ["O", 0.7234, 0.6507, 0.8933], ["Al", 0.3234, 0.7159, 0.7119], ["O", 0.069, 0.0356, 0.9078], ["Al", 0.2733, 0.2404, 0.8336], ["O", 0.1638, 0.6605, 0.9757], ["Al", 0.0499, 0.8982, 0.7901], ["Al", 0.6527, 0.488, 0.7078], ["O", 0.9123, 0.2537, 0.536], ["Al", 0.1224, 0.7336, 0.9305], ["Al", 0.6475, 0.5602, 0.8663], ["O", 0.541, 0.8877, 0.5297], ["Al", 0.7737, 0.4484, 0.6029], ["O", 0.8094, 0.7226, 0.7267], ["Al", 0.7842, 0.1794, 0.9319], ["O", 0.6368, 0.0312, 0.5665], ["O", 0.4534, 0.3044, 0.6356], ["O", 0.5558, 0.4807, 0.6703], ["O", 0.8625, 0.9314, 0.6789], ["O", 0.4427, 0.3707, 0.9141], ["O", 0.7374, 0.3842, 0.7065], ["O", 0.431, 0.1318, 0.6697], ["O", 0.6374, 0.7607, 0.5794], ["Al", 0.7096, 0.6849, 0.9431], ["O", 0.7179, 0.1115, 0.9667], ["Al", 0.1517, 0.1784, 0.9153], ["Al", 0.6142, 0.895, 0.5749], ["Al", 0.764, 0.2509, 0.632], ["Al", 0.7262, 0.8086, 0.7465], ["Al", 0.2141, 0.0532, 0.8254], ["O", 0.4336, 0.0726, 0.6016], ["O", 0.0107, 0.5869, 0.5129], ["Al", 0.3189, 0.3181, 0.6307], ["Al", 0.8879, 0.2062, 0.7256], ["O", 0.4076, 0.8761, 0.8915], ["Al", 0.2481, 0.5395, 0.6551], ["Al", 0.4276, 0.7589, 0.7784], ["O", 0.872, 0.0652, 0.8169], ["Al", 0.7172, 0.3262, 0.8758], ["O", 0.7288, 0.9316, 0.6136], ["Al", 0.2058, 0.4745, 0.8259], ["Al", 0.226, 0.7239, 0.8055], ["O", 0.6088, 0.5978, 0.5286], ["O", 0.0455, 0.4713, 0.7442], ["O", 0.7076, 0.5844, 0.6792], ["O", 0.6363, 0.8626, 0.7145], ["Al", 0.1043, 0.0628, 0.5486], ["Al", 0.2778, 0.5686, 0.9021], ["O", 0.2072, 0.8014, 0.7007], ["O", 0.2626, 0.3477, 0.5874], ["Al", 0.6745, 0.2008, 0.7946], ["O", 0.6744, 0.2631, 0.92], ["Al", 0.584, 0.9833, 0.7127], ["O", 0.9499, 0.3215, 0.704], ["O", 0.9046, 0.9608, 0.9634], ["O", 0.8395, 0.0903, 0.895], ["Al", 0.44, 0.6512, 0.8511], ["O", 0.5638, 0.1099, 0.8119], ["O", 0.4031, 0.7269, 0.5674], ["O", 0.1069, 0.0926, 0.4983], ["O", 0.4153, 0.8172, 0.9591], ["O", 0.2394, 0.1662, 0.7929], ["Al", 0.0359, 0.576, 0.6959], ["Al", 0.06, 0.3397, 0.7353], ["O", 0.3996, 0.2197, 0.7478], ["O", 0.3148, 0.9132, 0.5622], ["O", 0.147, 0.6148, 0.9001], ["O", 0.781, 0.5646, 0.9509], ["Al", 0.4446, 0.4131, 0.8651], ["O", 0.4676, 0.1664, 0.8847], ["Al", 0.8299, 0.5556, 0.9005], ["O", 0.355, 0.025, 0.8215], ["O", 0.6767, 0.6218, 0.8236], ["O", 0.1939, 0.5268, 0.5466], ["O", 0.2938, 0.5823, 0.7022], ["O", 0.0129, 0.879, 0.7392], ["Al", 0.6535, 0.7602, 0.8336], ["O", 0.2684, 0.4754, 0.9386], ["O", 0.2336, 0.1102, 0.5602], ["O", 0.5696, 0.2884, 0.7906], ["O", 0.0809, 0.6571, 0.7371], ["O", 0.5527, 0.292, 0.7089], ["O", 0.3252, 0.0321, 0.9437], ["O", 0.1522, 0.2922, 0.5354], ["O", 0.0014, 0.7623, 0.9544], ["Al", 0.8858, 0.5532, 0.5276], ["Al", 0.553, 0.106, 0.5379], ["O", 0.7108, 0.5658, 0.6036], ["O", 0.8088, 0.6626, 0.5332], ["O", 0.5644, 0.7166, 0.652], ["O", 0.1249, 0.5099, 0.6691], ["Al", 0.8871, 0.8343, 0.945], ["O", 0.3889, 0.5469, 0.535], ["Al", 0.3475, 0.0443, 0.562], ["O", 0.102, 0.9233, 0.5531], ["O", 0.4584, 0.7496, 0.7284], ["Al", 0.2575, 0.8452, 0.656], ["O", 0.0657, 0.2889, 0.9035], ["O", 0.8795, 0.8557, 0.8961], ["Al", 0.6085, 0.588, 0.6417], ["O", 0.9262, 0.0796, 0.7399], ["Al", 0.9443, 0.3417, 0.9231], ["O", 0.8223, 0.1511, 0.6016], ["O", 0.9367, 0.8573, 0.6025], ["O", 0.2363, 0.4849, 0.7733], ["Al", 0.3338, 0.8987, 0.9336], ["Al", 0.384, 0.1453, 0.9253], ["Al", 0.2357, 0.4003, 0.5406], ["O", 0.1878, 0.3377, 0.8307], ["O", 0.4962, 0.8743, 0.603], ["Al", 0.0325, 0.5543, 0.8804], ["Al", 0.4862, 0.3247, 0.7541], ["O", 0.8051, 0.9143, 0.7624], ["O", 0.6078, 0.5179, 0.7525], ["O", 0.8472, 0.2867, 0.8935], ["O", 0.849, 0.4579, 0.5616], ["O", 0.5156, 0.5285, 0.8619], ["Al", 0.2607, 0.2044, 0.7443], ["Al", 0.2831, 0.4491, 0.7257], ["O", 0.281, 0.2382, 0.9272], ["O", 0.5757, 0.7068, 0.9478], ["Al", 0.1336, 0.9191, 0.8942], ["Al", 0.1832, 0.2271, 0.5821], ["Al", 0.8617, 0.4102, 0.6859], ["Al", 0.615, 0.3215, 0.5567], ["O", 0.7588, 0.2168, 0.7549], ["Al", 0.0648, 0.3192, 0.8518], ["O", 0.4556, 0.8757, 0.8039], ["O", 0.2839, 0.5943, 0.6129], ["O", 0.0621, 0.1591, 0.5853], ["O", 0.2098, 0.152, 0.8658], ["O", 0.6354, 0.7547, 0.7793], ["Al", 0.0996, 0.6214, 0.5496], ["O", 0.9315, 0.6443, 0.8736], ["Al", 0.8386, 0.3551, 0.5257], ["O", 0.0848, 0.0293, 0.8016], ["Al", 0.5997, 0.6215, 0.7816], ["O", 0.5438, 0.7368, 0.867], ["Al", 0.9854, 0.1242, 0.7908], ["O", 0.2055, 0.8541, 0.9326], ["O", 0.6899, 0.3418, 0.5989], ["Al", 0.8205, 0.6543, 0.6849], ["Al", 0.8986, 0.9521, 0.7259], ["O", 0.51, 0.9379, 0.6737], ["O", 0.3939, 0.3036, 0.8339], ["Al", 0.4634, 0.3884, 0.6788], ["O", 0.542, 0.2138, 0.5684], ["O", 0.9181, 0.3631, 0.9733], ["O", 0.4778, 0.2047, 0.9556], ["Al", 0.4751, 0.7593, 0.9143], ["Al", 0.9793, 0.7344, 0.6242], ["O", 0.7795, 0.7793, 0.9654], ["O", 0.302, 0.7183, 0.7636], ["O", 0.6182, 0.1142, 0.7125], ["Al", 0.4181, 0.839, 0.5396], ["O", 0.7372, 0.4618, 0.8768], ["Al", 0.9414, 0.0506, 0.927], ["O", 0.9152, 0.8677, 0.5101], ["O", 0.0201, 0.6585, 0.5867], ["Al", 0.9649, 0.9054, 0.5561], ["Al", 0.2942, 0.104, 0.665], ["O", 0.4142, 0.4154, 0.7296], ["O", 0.9438, 0.4752, 0.9076], ["Al", 0.8285, 0.9319, 0.8145], ["Al", 0.4354, 0.9642, 0.6337], ["O", 0.1552, 0.6098, 0.8148], ["Al", 0.4817, 0.1458, 0.7168], ["O", 0.374, 0.7803, 0.6655], ["O", 0.795, 0.2077, 0.6813], ["O", 0.5721, 0.3241, 0.8646], ["Al", 0.5076, 0.2217, 0.8373], ["O", 0.1998, 0.3246, 0.73], ["Al", 0.7147, 0.065, 0.6061], ["Al", 0.9511, 0.783, 0.8656], ["Al", 0.8299, 0.8676, 0.6375], ["O", 0.8397, 0.3744, 0.6374], ["O", 0.2026, 0.7209, 0.5428], ["O", 0.9826, 0.218, 0.8356], ["O", 0.3189, 0.4154, 0.6666], ["O", 0.3119, 0.3602, 0.5006], ["O", 0.4304, 0.0651, 0.5242], ["O", 0.9513, 0.0389, 0.5472], ["O", 0.5279, 0.4116, 0.5422], ["Al", 0.5081, 0.1822, 0.6209], ["Al", 0.9315, 0.161, 0.5694], ["O", 0.6037, 0.1105, 0.4912], ["Al", 0.1999, 0.8412, 0.5705], ["O", 0.3038, 0.9737, 0.6484], ["O", 0.0687, 0.4589, 0.8473], ["Al", 0.6934, 0.6497, 0.5608], ["Al", 0.3345, 0.3576, 0.9446], ["O", 0.3832, 0.6549, 0.9014], ["O", 0.5169, 0.5912, 0.6022], ["Al", 0.1222, 0.5613, 0.7676], ["O", 0.7123, 0.3073, 0.521]]}, "definitions": "The barrier for holes is the channel's valence edge less the insulator's, and that for electrons is the insulator's conduction edge less the channel's. By our own rule, the glass's valence edge passes over one filled level for every 20 anions, which in oxides usually puts it 0.2 to 0.7 eV under the highest, and with nitrogen can put it further. Its conduction edge passes over up to as many empty levels that are spread over fewer than ten atoms.", "notes_on_the_results": {"caveats": ["The channel has next to no gap in this calculation, and any that the real one has would lower the barrier for electrons."]}, "run_times": ["r²SCAN and HSE06 on the channel's crystal in our DFT code (8 atoms): 59 s on 16 vCPUs (AMD EPYC).", "melt, quench and vibrations of the glass with PET-MAD, 6 runs (125 atoms): 1,840 to 2,189 s each on 4 vCPUs (Intel Xeon).", "r²SCAN relaxation of the glass in our DFT code, 6 runs (125 atoms): 111 to 282 s each on 16 vCPUs (AMD EPYC, Intel Xeon).", "levels of the glass in our DFT code, once with HSE06 and twice with dielectric-dependent PBE0, 6 runs (125 atoms): 141 to 354 s each on 16 vCPUs (AMD EPYC, Intel Xeon).", "melt and quench of the insulator on the channel with PET-MAD, 10 runs (315 atoms): 765 to 2,142 s each on 16 vCPUs (AMD EPYC, Intel Xeon).", "r²SCAN relaxation of the stack in our DFT code, 10 runs (315 atoms): 321 to 1,099 s each on 16 vCPUs (AMD EPYC, Intel Xeon)."]}